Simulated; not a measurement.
{"formula": "WSe2", "space_group": "P6_3/mmc", "property": "point defect", "of": {"defect": "Sn on Se's site"}, "method": {"name": "r²SCAN+rVV10 supercell at one k-point, searched from several starting structures in PBEsol, corrected for its size, and set against HSE06's band edges, with the energies of the states that are stable or nearly so from a larger supercell of 114 atoms", "program": "VASP 6.6.1, with our DFT code for the band edges and the permittivity, and pydefect 0.10.1 for the correction", "known_error": "This sort of defect wasn't checked systematically, but donors' levels deeper than 0.1 eV were 0.4 eV from measured ones on average, and anion vacancies' 0.6 eV; formation energies were 0.5 eV off for Schottky and Frenkel pairs, nearly all in halides, and a like calculation of neutral oxygen vacancies was 0.8 eV off; those tests had no larger supercell."}, "notes": ["Charges from +2 to −2 were calculated, in a supercell of 54 atoms whose images lie 9.9 Å apart. There, at one mean-value k-point, away from Γ, VASP relaxed 19 defect structures with PBEsol, and then, with r²SCAN+rVV10, the best at each charge that the defect held. A relaxation stops, often at its first step in the second functional, once it is predicted to gain under 4 meV more in the first or 8 meV in the second, and that gain is counted. One that runs out of steps may have up to 50 meV left. The size correction (after Kumagai and Oba) uses a static permittivity of 6.4 to 14.6 by axis.", "The remaining notes are on the crystal's structure and ground state.", "The gap in r²SCAN+rVV10 is typically 20 to 30% too narrow, by our tests."], "caution": "Some of these results are doubtful; see the notes after them.", "structure": {"cell": {"a": 3.3, "c": 13.149}, "sites": [["W", "2c", "1/3", "2/3", 0.25], ["Se", "4f", "1/3", "2/3", 0.6233]], "relaxed_in": "r²SCAN+rVV10", "starting_structure": "a measured one from the Crystallography Open Database"}, "values": {"host_band_gap_eV": 1.5, "stable_charges": [1, 0, -1, -2], "transition_levels": [{"charges": "+1/0", "above_valence_band_eV": 0.1, "below_conduction_band_eV": 1.4}, {"charges": "0/-1", "above_valence_band_eV": 0.63, "below_conduction_band_eV": 0.87}, {"charges": "-1/-2", "above_valence_band_eV": 1.07, "below_conduction_band_eV": 0.43}], "formation_energy_with_fermi_level_at_valence_band_top_eV": {"+1": 2.31, "0": 2.41, "-1": 3.04, "-2": 4.11}, "formation_energy_with_fermi_level_in_mid_gap_eV": 2.29, "growth_for_these_energies": {"favours_the_defect": "most", "chemical_potentials_from_elements_at_0_K_eV": {"Sn": -0.04, "Se": -0.92}, "in_equilibrium_with": ["elemental W", "solid SnSe from the Materials Project"]}, "unpaired_electrons": {"+1": 1, "0": null, "-1": 1, "-2": 0}, "capture_of_a_carrier": {"charge_before": 0, "captures": "electron", "zero_phonon_line_eV": 0.87, "relaxation_energy_eV": 0.14, "mean_phonon_energy_meV": 18, "huang_rhys_factor": 7.8, "classical_barrier_to_nonradiative_capture_eV": 0.97, "emission_peak_if_radiative_eV": 0.73, "emission_width_at_300_K_eV": 0.2}}, "ground_state": {"method": "r²SCAN+rVV10", "program": "our DFT code", "energy_above_hull_meV_per_atom": 0, "magnetic_order": "none"}, "notes_on_the_results": {"notes": ["Aligned by the mean electrostatic potential, HSE06's valence-band top lies 0.18 eV below r²SCAN+rVV10's, and its conduction-band bottom 0.20 eV above r²SCAN+rVV10's, whose gap is 1.12 eV with the supercell's settings. These values leave out spin–orbit coupling, which narrows the ground state's gap by 0.08 eV. Unless it is said below, a deep level stays put while those edges move, so its depth changes by that edge's shift.", "With r²SCAN+rVV10, VASP also relaxed the states that are stable or nearly so in a larger supercell, of 114 atoms whose images lie 14.4 Å apart, and corrected them likewise. That changed their energies by 0.00 eV at +1, +0.01 eV at 0, −0.01 eV at −1 and −0.05 eV at −2. The results include those changes, while the structures, the relaxation that follows a capture and any other state's energy are the first cell's. Counting from the valence-band top, the first cell alone gave (+1/0) at 0.09 eV; (0/−1) at 0.64 eV; (−1/−2) at 1.12 eV.", "At a charge of −2, it has 3 W at 2.80 Å and 6 Se at 3.31 Å, where Se had 3 W at 2.53 Å and 6 Se at 3.30 Å, and lies 0.4 Å off the site. At a charge of −1, with one unpaired electron and 69% of the atoms' spin on two W and one Sn, it has 3 W at 2.83 to 2.87 Å and 9 Se at 3.29 to 3.42 Å, where Se had 3 W at 2.53 Å and 6 Se at 3.30 Å, and lies 0.4 Å off the site. At a charge of 0, with two unpaired electrons and 77% of the atoms' spin on three W and one Sn, it has 3 W at 2.90 to 2.94 Å and 9 Se at 3.31 to 3.35 Å, where Se had 3 W at 2.53 Å and 6 Se at 3.30 Å, and lies 0.5 Å off the site. At a charge of +1, with one unpaired electron and 40% of the atoms' spin on one W, it has 3 W at 2.95 to 3.02 Å and 9 Se at 3.24 to 3.37 Å, where Se had 3 W at 2.53 Å and 6 Se at 3.30 Å, and lies 0.6 Å off the site.", "At a charge of 0 the defect can capture an electron from the conduction-band bottom, which frees 0.87 eV. The atoms then move, by 2.4 amu^½ Å in mass-weighted distance, and give 0.14 eV to phonons, so the emission peaks at 0.73 eV. By the forces that set off that motion, the phonons' mean energy is 18 meV, and so the Huang–Rhys factor is 7.8. That makes the band 0.12 eV wide at half its height in the cold, and 0.20 eV at 300 K. The two states' parabolas cross 0.97 eV up, which is the classical barrier to capture without light. Any error in HSE06's gap passes into these energies. Stiff modes rule the phonons' mean energy, so the Huang–Rhys factor is a lower bound. In our tests in GaN, this method's emission peaks were 0.15 to 0.9 eV too low.", "The spin isn't settled, since in the first supercell, with no unpaired electrons the charge of 0 lies only about 0.09 eV higher than with two.", "These further numbers aren't settled. At a charge of −1 the search for a trapped hole found one that is bound by 1.02 eV, but only 23% of it lies on its leading atom. The distortion that traps the hole costs 0.12 eV, so that its light would peak at 0.36 eV.", "These numbers aren't settled, and are only for information. With the Fermi level at the valence-band top, the formation energy came out at 2.82 eV at a charge of +2.", "The level (+1/0) lies inside r²SCAN's own valence band, and would leave the gap if it moved with that edge to HSE06's. The level (+1/0) lies so near the valence-band top that the charge +1 may not be stable. Each charge's spin was chosen at a k-point that splits degenerate levels, and in PBEsol unless another came close there, so a higher one may be the true one. Only the nearest neighbours are listed, so longer bonds may be left out.", "The functionals r²SCAN+rVV10, HSE06 and DD-RSH-CAM agree that this defect can turn positive (a donor level) or negative (an acceptor level), and that it is stable at a charge of +1, 0, −1 and −2. A level counts here however deep it is, and needn't dope the crystal. Of the levels that can be compared, (−1/−2) differs most: r²SCAN+rVV10, HSE06 and DD-RSH-CAM put it 71%, 74% and 76% of the way up their gaps, and differ by 5% of the gap. These results aren't independent: each hybrid starts from r²SCAN+rVV10's structures and spins and tries no other charge, and r²SCAN+rVV10 takes HSE06's band edges.", "Across a series of dopants on Se's site in this crystal, r²SCAN+rVV10 and HSE06 mostly agree on the trend of the levels that both give as values. Among 6 dopants, 19 pairs of those levels have the same charges and lie at least 5% of the gap apart in some functional, and both put 18 of these pairs in the same order. That leaves out any level that one of them doesn't settle, on which they may agree less. On whether a dopant can turn positive, negative, both or neither anywhere in the gap, they agree for 8 of the 8 whose stable charges both give. DD-RSH-CAM has too few of those levels to be compared."]}, "run_times": {"this_property": ["Our DFT code, r²SCAN single point, 2 runs (6 atoms): 4 s (363 k-points) and 6 s (98 k-points) on 4 vCPUs.", "Our DFT code, r²SCAN single point with band energies, 3 runs (6 atoms): from 4 s (98 k-points, bands at 27 k-points) to 15 s (243 k-points, bands at 4 k-points) on 4 vCPUs, summing to 28 s.", "Our DFT code, HSE06 single point with band energies (6 atoms, 128 k-points, bands at 3 k-points): 21 s on 16 vCPUs (AMD EPYC).", "Our DFT code, r²SCAN DFPT Γ-point phonons, permittivity and Born charges with their ground state (6 atoms, 128 k-points, further k-points of its own for the field's response): 44 s on 4 vCPUs (AMD EPYC 9R45).", "pydefect, finite-size charge corrections, 27 runs: 2 to 4 s each on 4 vCPUs, summing to 59 s.", "Its runs, timed or not, include those on the perfect crystal, and any on an element, but not those behind its hull of competing phases."]}}